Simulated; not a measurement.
{"formula": "Sr6AgAu2N", "space_group": "P2_1/c", "property": "plasma frequency and Fermi velocity", "method": {"name": "r²SCAN", "program": "The DFT code and BoltzTraP2 26.3.1", "known_error": "In our tests on 28 metals, its plasma frequencies missed the measured ones by 13% in the median and were mostly too high, most of all in the magnets Fe and FeSn, at 1.7 and 2.6 times the measured."}, "notes": ["BoltzTraP2 interpolated the bands from 1880 irreducible k-points. The sums over the Fermi surface are at 300 K, without spin–orbit coupling. The plasma frequency is Drude's, unscreened. All electrons are taken to have one mean free path λ, which isn't calculated. Correlations that make electrons heavier are left out."], "structure": {"cell": {"a": 7.393, "b": 8.086, "c": 12.578, "beta": 122.4}, "sites": [["Sr", "4e", 0.1508, 0.1619, 0.4431], ["Sr", "4e", 0.2837, 0.7109, 0.4323], ["Sr", "4e", 0.4114, 0.0425, 0.2733], ["Ag", "2a", 0, 0, 0], ["Au", "4e", 0.1942, 0.1042, 0.7371], ["N", "2d", 0.5, 0, 0.5]], "relaxed_in": "r²SCAN", "starting_structure": "a calculated one from the Alexandria database"}, "values": {"plasma_frequency_eV": 1.55, "rms_fermi_velocity_1e5_m_per_s": 2.41, "resistivity_times_mean_free_path_1e-16_ohm_m2": 53.9, "lowest_plasma_frequency_eV": 1.3, "highest_plasma_frequency_eV": 1.67, "resistivity_times_mean_free_path_along_best_axis_1e-16_ohm_m2": 46.0, "resistivity_times_mean_free_path_along_worst_axis_1e-16_ohm_m2": 72.3}, "ground_state": {"method": "r²SCAN", "program": "dft", "energy_above_hull_meV_per_atom": 69, "magnetic_order": "none"}, "notes_on_the_results": {"notes": ["The plasma frequency is 1.67 eV along b, 1.65 at 16° from the normal to the ab plane and 1.30 at 16° from a, with a root mean square of 1.55. On their own k-mesh, these sums have 0.50 states per eV and atom at the Fermi level.", "The resistivity times λ is 46.0 × 10⁻¹⁶ Ω m² along b, 49.7 at 11° from c and 72.3 at 11° from the normal to the bc plane, with a harmonic mean of 53.9."]}, "run_times": {"this_property": ["r²SCAN single point with band energies, 10 runs (20 atoms, 72 k-points): from 27 s (bands at 102 k-points) to 2.8 min (bands at 940 k-points) on 16 vCPUs, summing to 15 min.", "BoltzTraP2, band interpolation and Boltzmann transport, 5 runs (20 atoms, 8 bands): from 3 s (40 irreducible k-points) to 16 s (1,880 irreducible k-points) on 4 vCPUs (AMD EPYC), summing to 29 s.", "Together these used 3.9 vCPU-hours."]}}